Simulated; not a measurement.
{"subject": "a clean grain boundary", "material": "Ta (bcc)", "boundary": "Σ3 (112)[1-10] symmetric tilt boundary", "method": "Plane-wave PAW DFT in our DFT code, at 0 K, without vibrations or spin–orbit coupling. The cell is a periodic bicrystal of 18 atoms, with two equivalent boundaries about 12 Å apart. r²SCAN relaxed its atoms (to 0.01 eV/Å, from a shaken start in place of the program's test for saddles) and its third vector, with the other two held at r²SCAN's bulk lattice. The boundary's energy is the bicrystal's excess over the perfect crystal, on the same k-points in the plane. The work of separation is the energy to part one boundary into two faces in the same repeat, so it has no plastic work and no larger reconstruction. The faces are as the cut leaves them, and may keep part of the boundary. r²SCAN relaxed the faces on a coarser mesh, and their energy is on the bicrystal's. The values in PBEsol and RPBE are single points on r²SCAN's structures, scaled evenly to each method's own bulk volume. The bicrystal's mesh has 256 k-points, a Gaussian smearing of 0.15 eV is extrapolated to none, and the smooth cutoff's middle is 450 eV in r²SCAN, 450 eV in PBEsol and 450 eV in RPBE. The search for lower electronic states was on for these energies.", "search": "Potentials only proposed the structures. 3,547 trials, many with annealing, varied the grains' slide and the boundary's number of atoms, in repeats of up to 7 coincidence cells. Most ran on the learned potential NEP89, and the learned potential PET-MAD ranked the best. The first two searches, which were independent, ended on the same energy. r²SCAN relaxed 2 candidates, and this is the lowest that ended soundly, or the simplest within 0.003 J/m² plus 0.7% of it. The cut is the weakest that the potential found among 8 flat and wavy ones.", "lab_check": "This sort missed its lab check, of clean boundaries in metals. The median of three of our higher-energy boundaries stood for a polycrystal. The energies were measured hot, and ours are at 0 K. Works of separation are unchecked.", "our_tests": "These are of samples from all our crystals. Of 62 boundaries searched again, about three times as long and from other seeds, 4 fell by 3 to 5% in energy and no other by over 1%. In 30, grains 1.7 times as thick changed the energy by 1.3% on average (at most 6.5%), and the excess volume by 0.03 Å (10% of its mean). Relaxing 13 again, with no symmetry and the program's own tolerances and test for saddles, left 12 within 0.5%, while one grain of the other transformed. On six, VASP's r²SCAN was within 3% of our DFT code's in the work of separation, and in the energy within 4%, or 0.003 J/m² for a twin of 0.02.", "geometry": {"relation": "The upper grain is the lower one turned by 180° about the boundary's normal.", "disorientation_deg": 60.0, "lower_grain's_directions": {"x": "[1-10]", "y": "[11-1]"}, "r²SCAN_lattice_constants_A": [3.305, 3.305, 3.305], "in_series": ["symmetric tilt about [1-10], at 70.5° (the tilt angle, which is 0° on (001))", "symmetric tilt about [-111], at 60.0° (the tilt angle, which is 0° on (110))", "the misorientation of the (111) twin, on other planes through [1-10], at 90.0° (the plane's inclination to (111))"]}, "boundary_energy_J_m2": {"r²SCAN": 0.256, "PBEsol": 0.272, "RPBE": 0.241}, "work_of_separation_J_m2": {"r²SCAN": 5.55, "PBEsol": 5.66, "RPBE": 4.84}, "agreement": "The methods agree on the sign of the boundary's energy, and span 12% of r²SCAN's value. The methods agree on the sign of the work of separation, and span 15% of r²SCAN's value.", "r²SCAN_form": {"about": "A bond joins atoms within 3.99 Å. An atom is disturbed if its nearest shells, of twelve or more atoms, lie, as a root mean square, over a tenth of the shortest bond from their places in either grain. A hole's radius is the distance from its middle to the nearest nucleus. Counts are for one boundary.", "excess_volume_A3_per_A2": 0.04, "repeat_in_coincidence_cells": 1, "repeat's_area_A2": 13.4, "the_boundary's_plane_is": "a glide plane", "disturbed_atoms_per_nm2": 15.0, "net_bonds_missing_per_nm2": 0.0, "bonds_cut_in_separation_per_nm2": 59.8, "shortest_distances_A": {"bicrystal": {"Ta–Ta": 2.81}, "bulk": {"Ta–Ta": 2.86}}, "roomiest_hole's_radius_A": {"bicrystal": 1.9, "bulk": 1.85}}, "r²SCAN_sites": {"about": "The 2 most disturbed of the boundary's unlike sites, and then the bulk's.", "columns": ["element", "height_over_the_boundary_A", "in_each_repeat", "bonds", "shortest_bond_A", "mean_bond_A", "voronoi_volume_A3", "bader_charge_e"], "rows": [["Ta", 0.67, 2, 14, 2.81, 3.07, 18.4, 0.02], ["Ta", 2.08, 2, 14, 2.81, 3.07, 18.0, -0.05], ["Ta", "bulk", null, 14, 2.86, 3.05, 18.0, 0.0]]}, "r²SCAN_structure": {"about": "The relaxed bicrystal, in Cartesian Å. One boundary lies at z = 12.18, and the other at about 0.", "cell": [[4.674, 0.0, 0.0], [0.0, 2.862, 0.0], [0.0, 0.0, 24.359]], "atoms": ["Ta 1.17 1.59 0.67", "Ta 3.51 0.74 2.08", "Ta 1.17 2.65 3.39", "Ta 3.51 1.68 4.74", "Ta 1.17 0.72 6.09", "Ta 3.51 2.61 7.44", "Ta 1.17 1.64 8.79", "Ta 3.51 0.70 10.10", "Ta 1.17 2.70 11.51", "Ta 3.51 1.27 12.85", "Ta 1.17 2.13 14.25", "Ta 3.51 0.21 15.57", "Ta 1.17 1.18 16.92", "Ta 3.51 2.15 18.27", "Ta 1.17 0.25 19.62", "Ta 3.51 1.22 20.97", "Ta 1.17 2.17 22.28", "Ta 3.51 0.16 23.69"]}, "notes_on_the_results": {"doubts": ["In r²SCAN the cleaved cell is spin-polarised."]}, "run_times": ["search for the boundary's low forms, on the learned potential NEP89 (in LAMMPS) and the learned potential PET-MAD, 2 runs: 395 to 421 s each on 16 vCPUs (AMD EPYC).", "r²SCAN relaxation of the bulk, in our DFT code (1 atoms): 16 s on 16 vCPUs (AMD EPYC).", "r²SCAN relaxation of one form of the boundary, with single points of it and of the perfect crystal, in our DFT code, 2 runs (18 to 20 atoms): 93 to 108 s each on 8 vCPUs (AMD EPYC).", "search for the boundary's lowest vacancy and self-interstitial, on the search's potentials (108 atoms): 85 s on 16 vCPUs (Intel Xeon).", "r²SCAN relaxation of the boundary's supercell, in our DFT code, 2 runs (108 atoms): 53 to 245 s each on 16 vCPUs (AMD EPYC).", "search for the weakest cut, on the learned potential PET-MAD (18 atoms): 32 s on 16 vCPUs (AMD EPYC).", "r²SCAN relaxation and single point of the cleaved cell, in our DFT code (18 atoms): 970 s on 8 vCPUs (AMD EPYC).", "r²SCAN single points of the bicrystal and the perfect crystal, in our DFT code (18 atoms): 229 s on 8 vCPUs (AMD EPYC).", "PBEsol relaxation of the bulk, in our DFT code (1 atoms): 15 s on 16 vCPUs (AMD EPYC).", "PBEsol single points of the bicrystal and the perfect crystal, in our DFT code (18 atoms): 97 s on 8 vCPUs (AMD EPYC).", "PBEsol single point of the cleaved cell, in our DFT code (18 atoms): 165 s on 8 vCPUs (AMD EPYC).", "RPBE relaxation of the bulk, in our DFT code (1 atoms): 19 s on 16 vCPUs (AMD EPYC).", "RPBE single points of the bicrystal and the perfect crystal, in our DFT code (18 atoms): 109 s on 8 vCPUs (AMD EPYC).", "RPBE single point of the cleaved cell, in our DFT code (18 atoms): 386 s on 8 vCPUs (AMD EPYC)."]}